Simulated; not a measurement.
{"formula": "Ba2V2O7", "space_group": "P-1", "property": "Bader charges", "method": {"name": "r²SCAN, with Bader's analysis of the density", "program": "our DFT code", "known_error": "In our tests on over 100 crystals, our DFT code's and VASP's mean charges of an element differed by 0.01 e in the median, and by about 0.3 e at most, in perchlorates, where our DFT code's match a calculation with all the electrons."}, "notes": ["Sites are numbered by element in the order of the structure's list, and are given only where an element's atoms differ by 0.05 e or more.", "A Bader charge is not an oxidation state: in a salt it's usually smaller, and in an alloy it also counts how the atoms share the space.", "Our own script averages the atoms' charges, and gives any maximum of the density on a bond between two like atoms of a non-metal or metalloid to those atoms.", "The remaining notes are on the crystal's structure and ground state.", "In our tests on thirteen oxides of pentavalent V, the gap in r²SCAN was from 13% narrower than the measured one to 30% wider, and more often wider."], "caution": "The crystal's structure or ground state is in some doubt; see the notes after the results.", "values": {"mean_charges_e": {"Ba": 1.67, "V": 2.22, "O": -1.11}, "charges_of_unlike_sites_e": {"O1": -1.12, "O2": -1.1, "O3": -1.06, "O4": -1.18, "O5": -1.11, "O6": -1.11, "O7": -1.07, "O8": -1.18, "O9": -1.14, "O10": -1.13, "O11": -1.07, "O12": -1.13, "O13": -1.08, "O14": -1.09}, "mean_basin_volumes_Å3": {"Ba": 24.1, "V": 7.6, "O": 16.7}}, "structure": {"cell": {"a": 7.337, "b": 7.343, "c": 13.572, "alpha": 80.78, "beta": 87.63, "gamma": 89.58}, "sites": [["Ba", "2i", 0.0863, 0.3308, 0.1576], ["Ba", "2i", 0.229, 0.741, 0.345], ["Ba", "2i", 0.3303, 0.2845, 0.8582], ["Ba", "2i", 0.3604, 0.8704, 0.6416], ["V", "2i", 0.1575, 0.8092, 0.0842], ["V", "2i", 0.172, 0.1962, 0.4134], ["V", "2i", 0.23, 0.4011, 0.6036], ["V", "2i", 0.433, 0.8026, 0.8942], ["O", "2i", 0.0049, 0.3233, 0.9541], ["O", "2i", 0.0078, 0.1196, 0.3478], ["O", "2i", 0.0563, 0.9517, 0.1535], ["O", "2i", 0.0911, 0.2853, 0.5249], ["O", "2i", 0.0935, 0.4419, 0.701], ["O", "2i", 0.2912, 0.6626, 0.1586], ["O", "2i", 0.2951, 0.3526, 0.3358], ["O", "2i", 0.2977, 0.9228, 0.9782], ["O", "2i", 0.2992, 0.6676, 0.8361], ["O", "2i", 0.3147, 0.0165, 0.4473], ["O", "2i", 0.3127, 0.598, 0.5393], ["O", "2i", 0.3975, 0.2603, 0.6536], ["O", "2i", 0.3973, 0.3173, 0.0477], ["O", "2i", 0.4803, 0.0331, 0.1957]], "relaxed_in": "r²SCAN", "starting_structure": "a calculated one from the Materials Project"}, "ground_state": {"method": "r²SCAN", "program": "our DFT code", "energy_above_hull_meV_per_atom": 0, "magnetic_order": "none"}, "notes_on_the_results": {"notes": ["The remaining notes are on the crystal's structure and ground state.", "Learned potentials relaxed some other structures of this formula and put them higher, and DFT didn't calculate them, so one may still be lower."]}, "run_times": {"this_property": ["Our DFT code, r²SCAN single point with Bader charges (44 atoms, 60 k-points): 41 s on 16 vCPUs (AMD EPYC)."]}}